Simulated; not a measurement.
{"formula": "W6Fe7", "space_group": "R-3m", "property": "Bader charges", "method": {"name": "r²SCAN, with Bader's analysis of the density", "program": "our DFT code", "known_error": "In our tests on over 100 crystals, our DFT code's and VASP's mean charges of an element differed by 0.01 e in the median, and by about 0.3 e at most, in perchlorates, where our DFT code's match a calculation with all the electrons."}, "notes": ["Sites are numbered by element in the order of the structure's list, and are given only where an element's atoms differ by 0.05 e or more.", "A Bader charge is not an oxidation state: in a salt it's usually smaller, and in an alloy it also counts how the atoms share the space.", "Our own script averages the atoms' charges, and gives any maximum of the density on a bond between two like atoms of a non-metal or metalloid to those atoms.", "Electrons between the atoms, as in an electride, count as an atom's unless the density has a maximum there.", "The values leave out spin–orbit coupling.", "The remaining notes are on the crystal's structure and ground state.", "r²SCAN puts the magnetic metals Cr, Fe and Co too low in energy beside many of their compounds, so one that has been made can seem unstable, most of all where that element is among its competing phases.", "r²SCAN can give a metal moments that are too large, or that the real one lacks, and can choose the wrong order."], "structure": {"cell": {"a": 4.777, "c": 26.122}, "sites": [["W", "6c", 0, 0, 0.1679], ["W", "6c", 0, 0, 0.3487], ["W", "6c", 0, 0, 0.4521], ["Fe", "3a", 0, 0, 0], ["Fe", "18h", 0.1656, 0.8344, 0.7429]], "relaxed_in": "r²SCAN", "starting_structure": "a calculated one from the Materials Project"}, "values": {"mean_charges_e": {"W": 0.19, "Fe": -0.17}, "charges_of_unlike_sites_e": {"W1": 0.18, "W2": 0.27, "W3": 0.13, "Fe1": -0.08, "Fe2": -0.18}, "mean_basin_volumes_Å3": {"W": 15.7, "Fe": 11.1}}, "ground_state": {"method": "r²SCAN", "program": "our DFT code", "energy_above_hull_meV_per_atom": 129, "magnetic_order": "antiferromagnetic"}, "run_times": {"this_property": ["Our DFT code, r²SCAN single point with Bader charges (26 atoms, 289 k-points, spin-polarised): 2.5 min on 16 vCPUs (AMD EPYC)."]}}